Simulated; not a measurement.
{"formula": "La4Zn3In5", "space_group": "Pm", "property": "electric field gradients and quadrupole couplings", "method": {"name": "r²SCAN", "program": "dft", "known_error": "In our tests on 74 crystals, 83 quadrupole couplings of various elements lay typically 10% from the measured ones, and within 25% four times in five, though small ones can be far off."}, "notes": ["The gradients are for atoms at rest. Vzz is the tensor's principal value of largest size. A coupling is the size of eQVzz/h, for the isotope's tabulated quadrupole moment Q (Stone, IAEA, INDC(NDS)-0833, 2021). A site's number counts its element's sites in the structure's order.", "Spin–orbit coupling is left out, which can move the gradients at and beside In. In our tests it moved some heavy elements' by next to nothing, and Bi's in Bi₂Se₃ by over half."], "caution": "Some of these results are doubtful; see the notes after them.", "structure": {"cell": {"a": 7.822, "b": 4.839, "c": 8.388, "beta": 90}, "sites": [["La", "1a", 0, 0, 0], ["La", "1a", 0.4893, 0, -0.0047], ["La", "1b", 0.0075, 0.5, 0.5015], ["La", "1b", 0.496, 0.5, 0.5074], ["Zn", "1a", 0.2031, 0, 0.3345], ["Zn", "1a", 0.6944, 0, 0.6713], ["Zn", "1b", 0.2002, 0.5, 0.8343], ["In", "1a", 0.2708, 0, 0.6663], ["In", "1a", 0.782, 0, 0.3481], ["In", "1b", 0.2625, 0.5, 0.169], ["In", "1b", 0.777, 0.5, 0.8235], ["In", "1b", 0.7095, 0.5, 0.1663]], "relaxed_in": "r²SCAN", "starting_structure": "a guess, made by putting other elements into another crystal's structure, and relaxing or resizing it with learned potentials"}, "values": {"sites": {"La1": {"Vzz_1e21_V_per_m2": 1.43, "asymmetry": 0.47, "isotope": "139La", "quadrupole_coupling_size_MHz": 7.11, "highest_NQR_line_MHz": 1.49}, "La2": {"Vzz_1e21_V_per_m2": -2.09, "asymmetry": 0.47, "isotope": "139La", "quadrupole_coupling_size_MHz": 10.4, "highest_NQR_line_MHz": 2.18}, "La3": {"Vzz_1e21_V_per_m2": -1.2, "asymmetry": 0.87, "isotope": "139La", "quadrupole_coupling_size_MHz": 5.99, "highest_NQR_line_MHz": 1.18}, "La4": {"Vzz_1e21_V_per_m2": -2.41, "asymmetry": 0.46, "isotope": "139La", "quadrupole_coupling_size_MHz": 12.0, "highest_NQR_line_MHz": 2.51}, "Zn1": {"Vzz_1e21_V_per_m2": 3.82, "asymmetry": 0.02, "isotope": "67Zn", "quadrupole_coupling_size_MHz": 11.3, "highest_NQR_line_MHz": 3.38}, "Zn2": {"Vzz_1e21_V_per_m2": 2.7, "asymmetry": 0.12, "isotope": "67Zn", "quadrupole_coupling_size_MHz": 7.96, "highest_NQR_line_MHz": 2.38}, "Zn3": {"Vzz_1e21_V_per_m2": 3.19, "asymmetry": 0.03, "isotope": "67Zn", "quadrupole_coupling_size_MHz": 9.42, "highest_NQR_line_MHz": 2.82}, "In1": {"Vzz_1e21_V_per_m2": 7.16, "asymmetry": 0.0, "Vzz_axis": "along a", "isotope": "115In", "quadrupole_coupling_size_MHz": 134, "highest_NQR_line_MHz": 22.3}, "In2": {"Vzz_1e21_V_per_m2": -4.18, "asymmetry": 0.72, "Vzz_axis": "towards a neighbouring Zn", "isotope": "115In", "quadrupole_coupling_size_MHz": 78.0, "highest_NQR_line_MHz": 12.4}, "In3": {"Vzz_1e21_V_per_m2": 11.7, "asymmetry": 0.01, "Vzz_axis": "along a", "isotope": "115In", "quadrupole_coupling_size_MHz": 219, "highest_NQR_line_MHz": 36.5}, "In4": {"Vzz_1e21_V_per_m2": 4.67, "asymmetry": 0.94, "Vzz_axis": "at 87° to its shortest bond (to Zn)", "isotope": "115In", "quadrupole_coupling_size_MHz": 87.2, "highest_NQR_line_MHz": 13.4}, "In5": {"Vzz_1e21_V_per_m2": 5.86, "asymmetry": 0.03, "Vzz_axis": "along a", "isotope": "115In", "quadrupole_coupling_size_MHz": 109, "highest_NQR_line_MHz": 18.2}}}, "ground_state": {"method": "r²SCAN", "program": "dft", "energy_above_hull_meV_per_atom": 4, "magnetic_order": "none"}, "notes_on_the_results": {"notes": ["By Löwdin's projections, In1's p orbital along the axis of Vzz holds 0.87 electrons, and the two across it 0.97 each on average; In3's p orbital along the axis of Vzz holds 0.72 electrons, and the two across it 0.98 each on average; In5's p orbital along the axis of Vzz holds 0.72 electrons, and the two across it 0.75 each on average. These counts move charge from anions to cations, so they compare only between sites with like neighbours, and to about 0.03 electron. In our tests such counts followed large changes of a gradient, but not always those of about 10%.", "At La1, La2, La3, La4, Zn1, Zn2 and Zn3, a coarser mesh of k-points may change the gradient by up to a quarter, or by 0.04 × 10²¹ V/m² where it is small.", "Where the asymmetry is near 1, Vzz's sign and axis say little.", "The remaining notes are on the crystal's structure and ground state.", "The crystal's relaxation moved far from the starting structure."]}, "run_times": {"this_property": ["r²SCAN single point with electric field gradients, 2 runs (12 atoms): 35 s (294 k-points) and 50 s (560 k-points) on 16 vCPUs (AMD EPYC).", "r²SCAN single point (12 atoms, 294 k-points): 40 s on 16 vCPUs (AMD EPYC).", "Together these used 33 vCPU-minutes."]}}